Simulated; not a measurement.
{"material": "amorphous Zr₅₃Cu₂₀Ni₁₆Ta₁₁", "nominal_atomic_percent": {"Cu": 20.0, "Ni": 16.0, "Ta": 11.0, "Zr": 53.0}, "how_its_cells_were_made": "The learned potential PET-MAD-S 1.6 cooled 6 melts of about 100 atoms (starting temperature 1900 to 2200 K) at 15 to 17 K/ps, with its pressure corrected to DFT's, to 45% of their starting temperature, and then to 300 K in a few ps. VASP, in r²SCAN at one k-point, without spin, then relaxed each glass's atoms and volume at 0 K. So fast a quench leaves more disorder than a real glass has, and the composition may really crystallise or unmix.", "cell": "Number 4 of 6. One cell's values scatter about the glass's.", "atoms_in_the_cell": {"Cu": 21, "Ni": 16, "Ta": 11, "Zr": 54}, "structure": {"method": "A learned potential's quench, relaxed in r²SCAN by VASP.", "cubic_cell_side_angstrom": 12.303, "positions_angstrom": {"Cu": [[2.38, 6.23, 11.84], [4.01, 8.06, 12.24], [10.25, 2.44, 3.38], [11.45, 0.32, 2.47], [0.24, 4.48, 9.71], [12.15, 6.6, 10.8], [1.55, 0.16, 2.63], [4.48, 11.85, 8.49], [9.57, 7.04, 10.42], [11.35, 8.6, 9.64], [5.55, 5.94, 9.14], [0.24, 1.38, 6.99], [0.91, 9.8, 8.89], [3.21, 9.45, 8.47], [5.13, 3.19, 0.36], [3.86, 6.31, 4.3], [5.14, 8.52, 4.61], [8.48, 3.39, 2.08], [6.33, 2.27, 2.25], [2.14, 4.26, 4.65], [3.84, 7.37, 9.94]], "Ni": [[9.53, 8.72, 7.96], [4.04, 0.56, 5.96], [7.58, 5.23, 10.39], [5.17, 9.75, 1.09], [6.94, 9.28, 8.82], [8.52, 5.14, 3.78], [10.2, 10.39, 5.93], [11.09, 2.93, 8.32], [8.09, 12.29, 11.96], [0.52, 7.16, 1.0], [8.65, 5.04, 6.26], [10.59, 5.97, 0.25], [2.62, 3.33, 0.2], [6.29, 4.2, 7.01], [0.88, 5.72, 3.19], [9.5, 1.24, 6.98]], "Ta": [[2.9, 10.96, 0.47], [0.64, 6.22, 5.74], [0.38, 10.31, 1.41], [10.22, 11.51, 0.49], [7.81, 9.91, 0.9], [6.12, 4.73, 2.6], [12.06, 11.1, 11.01], [5.76, 0.68, 4.11], [2.35, 11.61, 10.13], [6.66, 10.33, 3.38], [8.09, 11.99, 5.16]], "Zr": [[0.69, 1.74, 9.65], [1.66, 6.99, 8.47], [5.93, 3.41, 9.53], [8.07, 5.58, 0.53], [3.65, 11.02, 3.54], [7.61, 2.51, 11.98], [8.42, 0.47, 2.43], [3.61, 1.9, 2.17], [6.99, 7.88, 11.08], [2.5, 8.36, 2.28], [9.89, 0.95, 10.09], [10.0, 4.25, 10.63], [5.18, 8.05, 7.56], [4.66, 3.37, 4.82], [3.11, 5.12, 2.07], [6.48, 6.18, 5.15], [11.21, 11.51, 8.09], [0.7, 10.59, 4.41], [10.02, 6.93, 5.28], [6.32, 1.44, 7.01], [6.71, 0.3, 9.89], [9.1, 10.14, 10.34], [5.53, 7.48, 2.07], [11.01, 3.82, 5.63], [10.99, 5.99, 8.06], [2.0, 1.45, 4.97], [11.97, 8.77, 6.8], [10.75, 5.07, 2.57], [10.55, 2.32, 0.62], [7.94, 6.66, 8.15], [5.41, 10.75, 6.25], [2.03, 11.41, 7.01], [8.62, 3.29, 8.11], [9.84, 10.16, 3.22], [1.23, 3.92, 7.3], [10.54, 8.55, 0.29], [5.07, 5.58, 11.84], [10.92, 0.52, 5.03], [3.83, 5.31, 7.09], [11.96, 7.97, 3.27], [2.65, 8.45, 5.62], [7.87, 2.88, 4.81], [5.72, 12.19, 0.86], [7.96, 8.95, 5.77], [1.54, 8.73, 11.34], [3.45, 2.07, 7.99], [8.39, 7.58, 2.76], [4.02, 1.42, 11.03], [8.16, 11.24, 7.81], [4.88, 10.05, 10.63], [0.56, 2.84, 2.8], [1.1, 1.09, 0.19], [2.91, 4.26, 10.01], [0.43, 4.48, 0.18]]}}, "density": {"method": "The volume that VASP's r²SCAN gave after the learned potential's quench.", "known_error": "Against 31 measured amorphous metals it was 3% high on average, and its root-mean-square error in a change was 9%.", "g_per_cm3": 8.19}, "resistivity": {"method": "Calculated by the Kubo–Greenwood formula, in r²SCAN without spin, by our plane-wave PAW DFT code, at 500 eV on a shifted 3×3×3 mesh. The formula's delta function is broadened to a half-width of 0.1 eV at 1/e of its height. The conductivity is averaged over the axes. The structure is VASP's relaxed one, with no thermal motion, so the temperature enters only by the Fermi function. Spin–orbit coupling, localisation beyond the cell, and a real sample's impurities, voids and surfaces are left out.", "known_error": "It narrowly missed our bar on 93 measured amorphous metals with under 40% of Mn, Fe and Co. It was about 10% low on average, and the root-mean-square error of the logarithm was 26% (32% among films), against 53% for one constant. By a split made afterwards, the 71 that are based on transition metals give 21% against 28%, with 83% of clearly different pairs in the right order, where our bar is 85%. All ten that measure over 300 µΩ cm came out at 0.4 to 0.7 of that. Only one of the 93 held nitrogen, and none was a boride or phosphide of an early transition metal.", "at_300_k_microohm_cm": 162.0, "at_other_broadenings_microohm_cm": {"0.05 eV": 171.0, "0.2 eV": 161.0, "0.4 eV": 156.0}, "notes_on_the_results": {"cautions": ["Among the checked alloys that were calculated at 100 to 200 µΩ cm, one constant did as well as this method (22%), so a small difference from another such alloy may not be real."]}}, "density_of_states": {"method": "Our sums over the same levels, in r²SCAN without spin, by our plane-wave PAW DFT code, each broadened by exp(−x²/s²) with s = 0.15 eV, and counting both spins.", "known_error": "It wasn't checked against measurements. A measured Sommerfeld coefficient is larger than the bare one, by the electrons' coupling to vibrations and spins.", "at_the_fermi_level_per_ev_and_atom": 0.89}, "run_times": ["r²SCAN ground state and Kubo–Greenwood sums in our DFT code (102 atoms): 460 s on 16 vCPUs (AMD EPYC)."]}